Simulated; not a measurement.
{"formula": "TlBiTe2", "space_group": "R-3m", "property": "the gap in a hybrid made for molecules, with unscreened exchange at long range", "method": {"name": "a long-range corrected hybrid, starting from the crystal as relaxed in r²SCAN+rVV10", "program": "dft", "settings": {"hybrid": "CAM-B3LYP"}, "run_in": "CAM-B3LYP", "as_run": ["The DFT code calculated the crystal as relaxed in r²SCAN+rVV10, with no atom moved, in CAM-B3LYP, which has 19% exact exchange at short range and 65% at long range, with parameters fitted to molecules."], "in_general": "CAM-B3LYP (Yanai et al., 2004) and LC-ωPBE (Vydrov and Scuseria, 2006) lack a crystal's screening. Spin–orbit coupling and zero-point motion are left out. Allowing for those, in our tests CAM-B3LYP's gaps were 1 to 3 eV too wide in semiconductors and main-group oxides, and LC-ωPBE's 4 to 5, reaching 5 and 7 with partly filled d shells. CAM-B3LYP was within about 1 eV in alkali halides and alkaline-earth fluorides. The DFT code gives the levels and the moments. Our own scripts find the band edges, taking levels between the k-mesh's points from a like hybrid of shorter range.", "caveats": ["Spin–orbit coupling, which is left out, may narrow this gap. In our tests on 266 insulators with bismuth, pooled over methods from PBE and r²SCAN to hybrids and G₀W₀, it took 0.45 eV off the gap in the median, and up to 1.7."]}, "notes": ["The DFT code calculated the crystal as relaxed in r²SCAN+rVV10, with no atom moved, in CAM-B3LYP, which has 19% exact exchange at short range and 65% at long range, with parameters fitted to molecules."], "values": {"band_gap_by_CAM-B3LYP_in_eV": 2.66}, "structure": {"cell": {"a": 4.522, "c": 23.504}, "sites": [["Tl", "3a", 0, 0, 0], ["Bi", "3b", 0, 0, 0.5], ["Te", "6c", 0, 0, 0.242]], "relaxed_in": "r²SCAN+rVV10", "starting_structure": "a calculated one from the Materials Project"}, "notes_on_the_results": {"notes": ["Band gap (CAM-B3LYP): 2.66 eV, direct, at Γ. Spin–orbit coupling, which is left out, may narrow this gap. In our tests on 266 insulators with bismuth, pooled over methods from PBE and r²SCAN to hybrids and G₀W₀, it took 0.45 eV off the gap in the median, and up to 1.7. r²SCAN+rVV10's own gap is 0.55 eV, and direct."]}, "run_times": {"this_calculation": ["CAM-B3LYP single point (4 atoms, 108 k-points): 21 s on 16 vCPUs (Intel Xeon).", "The DFT code, double-range-separated hybrid single point with band energies (4 atoms, 108 k-points, bands at 2 k-points): 19 s on 16 vCPUs (AMD EPYC).", "Together these used 11 vCPU-minutes."]}}